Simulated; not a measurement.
{"formula": "Co2Pd", "space_group": "P-3m1", "property": "magnetic ground state among collinear orders", "method": {"name": "r²SCAN", "program": "dft", "known_error": "On metals of V to Ni other than oxides and halides in our tests, it told rightly whether a magnet has a net moment or is an antiferromagnet in 82 of 96, made strong magnets' net moments 14% too large on average, and gave moments to 13 of 22 that have no magnetic order. Its competing phases and elements may have used any of our builds. Put on one zero, their energies agreed within 0.13 meV per atom in nine of ten, but about one magnetic run in fifty ended in another state."}, "notes": ["The moments are spins alone, and a site's is that within a sphere whose radius is about 0.4 of its atom's shortest bond.", "Moments that are too large can reverse the polarisation's sign, as they do in iron.", "r²SCAN puts the magnetic metals Cr, Fe and Co too low in energy beside many of their compounds, so one that has been made can seem unstable, most of all where that element is among its competing phases.", "In our tests r²SCAN made most magnetic metals' net moments too large, a few by over half. A weak moment can be several times too large, and even a large one may not be real."], "caution": "Some of these results are doubtful; see the notes after them.", "values": {"magnetic_order": "ferromagnetic", "kind_of_order_is_decided_in_this_method": true, "net_moment_μB_per_formula_unit": 4.04, "magnetisation_T": 1.27, "site_moments_μB": {"Co": 2.03, "Pd": 0.26}, "spin_polarisation_at_fermi_level_percent": -66, "list_of_orders": [{"order": "parallel spins", "energy_meV_per_magnetic_atom": 0}, {"order": "spins opposed in none of the Co–Co pairs at 2.41 Å, none at 3.56 Å and all at 4.62 Å", "energy_meV_per_magnetic_atom": 40}, {"order": "spins opposed in 1/6 of the Co–Co pairs at 2.41 Å, half at 3.56 Å and 1/3 at 4.62 Å", "energy_meV_per_magnetic_atom": 161}, {"order": "spins opposed in 1/3 of the Co–Co pairs at 2.41 Å, 2/3 at 3.56 Å and 2/3 at 4.62 Å", "energy_meV_per_magnetic_atom": 247}, {"order": "spins opposed in all of the Co–Co pairs at 2.41 Å, all at 3.56 Å and none at 4.62 Å", "energy_meV_per_magnetic_atom": 268}]}, "structure": {"cell": {"a": 2.613, "c": 6.252}, "sites": [["Co", "2d", "1/3", "2/3", 0.3495], ["Pd", "1a", 0, 0, 0]], "relaxed_in": "r²SCAN", "starting_structure": "a calculated one from the Materials Project"}, "ground_state": {"method": "r²SCAN", "program": "dft", "energy_above_hull_meV_per_atom": 107}, "notes_on_the_results": {"notes": ["By their coarse meshes of k-points, the list's energies can be several meV off.", "The polarisation is averaged over about 0.1 eV, and is negative since it favours the minority spin.", "Another structure of this formula, one from Alexandria in space group I4/mmm, lies 42 meV per atom below the crystal.", "This is the lowest state found from 11 collinear starts. The list's distances and energies, per Co, are from rougher runs with fewer k-points, on the structure relaxed from parallel spins. With the two compared states relaxed and with the full k-points, the best other state lies 41 meV per Co higher. The list leaves out further states, from +267 up."]}}